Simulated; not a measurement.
{"formula": "RbNpSbO6", "space_group": "Imma", "property": "band gap", "method": {"name": "HSE06, without phonons or spin–orbit coupling", "program": "dft", "known_error": "We have no test on such magnets, and in our tests on four magnetic dioxides of actinides HSE06 missed the measured gap by 0.3 eV on average."}, "notes": ["Spin–orbit coupling, which is left out, splits a partly filled f shell, and may change this gap markedly.", "Coordinates of k are in the reciprocal axes of the conventional cell.", "The remaining notes are on the crystal's structure and ground state.", "A partly filled 5f shell has several states in r²SCAN, and a calculation can end in one that is up to 0.1 eV per atom above the lowest, with another gap and another ranking of the magnetic orders.", "The ground state's moments on neptunium are the spins alone, without the orbital moments that spin–orbit coupling brings. The real moments on neptunium, and their order, may be quite different, or they may vanish.", "r²SCAN puts the filled 5f levels of neptunium too high and the empty ones too low, so the real gap may be much wider than r²SCAN's, as it was by 1.5 to 2 eV in our tests of three dioxides.", "r²SCAN can choose the wrong magnetic order, or give one to a crystal that really has none."], "structure": {"cell": {"a": 7.286, "b": 7.805, "c": 10.691}, "sites": [["Rb", "4e", 0, 0.25, 0.6007], ["Np", "4a", 0, 0, 0], ["Sb", "4c", 0.25, 0.25, 0.25], ["O", "4e", 0, 0.25, 0.3165], ["O", "4e", 0, 0.25, 0.93], ["O", "16j", 0.198, 0.068, 0.1248]], "relaxed_in": "r²SCAN", "starting_structure": "a calculated one from the Alexandria database"}, "values": {"band_gap_eV": 2.96, "gap_type": "direct", "valence_top_at": "zone-boundary point k = (0, 0, 1)", "conduction_bottom_at": "zone-boundary point k = (0, 0, 1)", "least_direct_gap_eV": 2.96, "band_gap_with_spin_orbit_eV": null}, "ground_state": {"method": "r²SCAN", "program": "dft", "energy_above_hull_meV_per_atom": 0, "band_gap_eV": 1.71, "band_gap_with_spin_orbit_eV": 1.55, "magnetic_order": "antiferromagnetic"}, "notes_on_the_results": {"notes": ["HSE06 with spin–orbit coupling isn't set up here for magnets. The change that the coupling makes in r²SCAN would leave a gap of 2.80 eV, but what it does to this partly filled shell there needn't hold in HSE06."]}, "run_times": {"this_property": ["HSE06 single point with band energies, 2 runs (18 atoms, 3×3×3 k-mesh, spin-polarised): 3.1 min (bands at 7 k-points) and 5.2 min (bands at 6 k-points) on 16 vCPUs (AMD EPYC).", "PBEsol+U single point, 2 runs (18 atoms, 2×2×2 k-mesh, spin-polarised): 18 to 20 s each on 4 vCPUs (Intel Xeon).", "PBEsol+U search for the lowest filling of the orbitals (18 atoms, 2×2×2 k-mesh, spin-polarised, light settings): 17 s on 4 vCPUs (Intel Xeon).", "Together these used 2.3 vCPU-hours."]}}